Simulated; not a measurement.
{"series": "H that leaves one passivated site, to end in a nearby bond (at H183, a dangling bond on Si, backed by three C) in a stack of SiO₂ on the polar faces of 4H-SiC, by the charge", "what_changes": "the charge", "about": "These values are gathered from the members' own records, and the series may have further members that aren't given here. A pair of members is compared in the methods that have both. The methods disagree on it if two put it in opposite orders, each by more than any stated margin, and it's otherwise too close to tell if one is within that margin. Signs are counted likewise. A percentage is null where the mean size is within the margin. Agreement between methods doesn't show that they're right.", "quantities": [{"quantity": "the reverse barrier, in eV", "methods_and_checks": [{"for": ["−1", "+1"], "about": "Plane-wave PAW DFT, with waves that fade out about a cutoff of 510 eV and end at 561, the one k-point (¼, ¼, ¼) and 0.01 eV of Gaussian smearing. A learned potential proposed each route, and r²SCAN and HSE06 each relaxed its ends and its elastic band, unless a member's note says otherwise. The other hybrids are single points on HSE06's path, and the other functionals on r²SCAN's. Each member has its own lowest route, so the partner atoms can differ, as well as what the series changes. A route has a start and an end. Each is this route's own local minimum, with the reactants or the products side by side, and their lowest form can lie well under it. Against 10 measured activation energies of H₂'s reaction with dangling bonds and of the H's loss, with zero-point terms, HSE06 was 0.35 eV off on average (16% of their size). That missed our marks, but beat predicting no change between like cases. The others' mean misses were: HISS 0.36 eV (17%), r²SCAN 0.39 eV (18%). At the Si and Ge of a channel, its barriers counted from H₂ in the gas were on average 0.33 eV too low (21%), and its energies to free an H atom 0.48 eV too high (18%). Some of the measured barriers count from H₂ dissolved in the oxide, which could move that first error by 0.1 eV (6%) either way. Those are all in Si, SiGe, SiC or SiO₂, and no other material's, passivant's or step's energy was checked. For SiO₂ on the polar faces of 4H-SiC, the HSE06 barrier for holes from 4H-SiC into amorphous SiO₂, at its (0001) face, is 0.64 eV (23%) under the median of 4 laboratories' measurements, which span 1.1 eV. For SiO₂ on the polar faces of 4H-SiC, the HSE06 barrier for electrons from the valence edge of 4H-SiC into amorphous SiO₂, at its (0001) face, is 0.72 eV (12%) under one laboratory's measurement."}, {"for": ["no added charge"], "about": "Plane-wave PAW DFT, with waves that fade out about a cutoff of 510 eV and end at 561, the one k-point (¼, ¼, ¼) and 0.01 eV of Gaussian smearing. A learned potential proposed each route, and r²SCAN and HSE06 each relaxed its ends and its elastic band, unless a member's note says otherwise. The other hybrids are single points on HSE06's path, and the other functionals on r²SCAN's. Each member has its own lowest route, so the partner atoms can differ, as well as what the series changes. A route has a start and an end. Each is this route's own local minimum, with the reactants or the products side by side, and their lowest form can lie well under it. Against 10 measured activation energies of H₂'s reaction with dangling bonds and of the H's loss, with zero-point terms, HSE06 was 0.35 eV off on average (16% of their size). That missed our marks, but beat predicting no change between like cases. The others' mean misses were: HISS 0.36 eV (17%), r²SCAN 0.39 eV (18%). At the Si and Ge of a channel, its barriers counted from H₂ in the gas were on average 0.33 eV too low (21%), and its energies to free an H atom 0.48 eV too high (18%). Some of the measured barriers count from H₂ dissolved in the oxide, which could move that first error by 0.1 eV (6%) either way. Those are all in Si, SiGe, SiC or SiO₂, and no other material's, passivant's or step's energy was checked."}], "members": [{"member": "−1", "note": "It breaks C153–Si178 and Si171–H283. It forms C153–H283 and Si178–H283. In HSE06 the path from the end has to climb at least 0.43 eV out of a well past the top, which is more than its barrier. So no rate is given that way. In HSE06 the path passes a well of at least 0.43 eV, so it is more than one step, and only one of its tops was climbed. In r²SCAN the path from the end has to climb at least 0.48 eV out of a well past the top, which is more than its barrier. So no rate is given that way. In r²SCAN the path passes a well of at least 0.48 eV, so it is more than one step, and only one of its tops was climbed.", "HSE06": 0.14, "HISS": 0.17, "r²SCAN": 0.13}, {"member": "no added charge", "note": "It breaks Si171–H283 and Si178–C181. It forms Si178–H283. In HSE06 and r²SCAN H283 ends on Si178 alone, and not midway in a bond. In HSE06 the program warned that an end may lie above its minimum, which would make the barrier from it too low. In HSE06 the path dips at least 0.07 eV under its end on that side of the top, so the barrier from that dip is higher. In r²SCAN another route's start, with the reactants placed otherwise, lies 0.05 eV under this one's, so the barrier from there is that much higher.", "HSE06": 1.9, "r²SCAN": 1.88, "RPBE": 1.93}, {"member": "+1", "note": "It breaks C156–Si174 and Si171–H283. It forms C156–H283 and Si174–H283. In HSE06 and r²SCAN the program warned that an end may lie above its minimum, which would make the barrier from it too low.", "HSE06": 0.05, "HISS": 0.03, "r²SCAN": 0.04}]}, {"quantity": "the top's height over the separated reactants, with the site neutral, any molecule in the gas and any carrier at the band edge of 4H-SiC, in eV", "methods_and_checks": [{"for": ["−1", "+1"], "about": "Plane-wave PAW DFT, with waves that fade out about a cutoff of 510 eV and end at 561, the one k-point (¼, ¼, ¼) and 0.01 eV of Gaussian smearing. A learned potential proposed each route, and r²SCAN and HSE06 each relaxed its ends and its elastic band, unless a member's note says otherwise. The other hybrids are single points on HSE06's path, and the other functionals on r²SCAN's. Each member has its own lowest route, so the partner atoms can differ, as well as what the series changes. A route has a start and an end. Each is this route's own local minimum, with the reactants or the products side by side, and their lowest form can lie well under it. Against 10 measured activation energies of H₂'s reaction with dangling bonds and of the H's loss, with zero-point terms, HSE06 was 0.35 eV off on average (16% of their size). That missed our marks, but beat predicting no change between like cases. The others' mean misses were: HISS 0.36 eV (17%), r²SCAN 0.39 eV (18%). At the Si and Ge of a channel, its barriers counted from H₂ in the gas were on average 0.33 eV too low (21%), and its energies to free an H atom 0.48 eV too high (18%). Some of the measured barriers count from H₂ dissolved in the oxide, which could move that first error by 0.1 eV (6%) either way. Those are all in Si, SiGe, SiC or SiO₂, and no other material's, passivant's or step's energy was checked. For SiO₂ on the polar faces of 4H-SiC, the HSE06 barrier for holes from 4H-SiC into amorphous SiO₂, at its (0001) face, is 0.64 eV (23%) under the median of 4 laboratories' measurements, which span 1.1 eV. For SiO₂ on the polar faces of 4H-SiC, the HSE06 barrier for electrons from the valence edge of 4H-SiC into amorphous SiO₂, at its (0001) face, is 0.72 eV (12%) under one laboratory's measurement."}, {"for": ["no added charge"], "about": "Plane-wave PAW DFT, with waves that fade out about a cutoff of 510 eV and end at 561, the one k-point (¼, ¼, ¼) and 0.01 eV of Gaussian smearing. A learned potential proposed each route, and r²SCAN and HSE06 each relaxed its ends and its elastic band, unless a member's note says otherwise. The other hybrids are single points on HSE06's path, and the other functionals on r²SCAN's. Each member has its own lowest route, so the partner atoms can differ, as well as what the series changes. A route has a start and an end. Each is this route's own local minimum, with the reactants or the products side by side, and their lowest form can lie well under it. Against 10 measured activation energies of H₂'s reaction with dangling bonds and of the H's loss, with zero-point terms, HSE06 was 0.35 eV off on average (16% of their size). That missed our marks, but beat predicting no change between like cases. The others' mean misses were: HISS 0.36 eV (17%), r²SCAN 0.39 eV (18%). At the Si and Ge of a channel, its barriers counted from H₂ in the gas were on average 0.33 eV too low (21%), and its energies to free an H atom 0.48 eV too high (18%). Some of the measured barriers count from H₂ dissolved in the oxide, which could move that first error by 0.1 eV (6%) either way. Those are all in Si, SiGe, SiC or SiO₂, and no other material's, passivant's or step's energy was checked."}], "members": [{"member": "−1", "note": "It breaks C153–Si178 and Si171–H283. It forms C153–H283 and Si178–H283. In HSE06 the path from the end has to climb at least 0.43 eV out of a well past the top, which is more than its barrier. So no rate is given that way. In HSE06 the path passes a well of at least 0.43 eV, so it is more than one step, and only one of its tops was climbed. In r²SCAN the path from the end has to climb at least 0.48 eV out of a well past the top, which is more than its barrier. So no rate is given that way. In r²SCAN the path passes a well of at least 0.48 eV, so it is more than one step, and only one of its tops was climbed.", "HSE06": 3.88, "HISS": 3.94, "r²SCAN": 3.86}, {"member": "no added charge", "note": "It breaks Si171–H283 and Si178–C181. It forms Si178–H283. In HSE06 and r²SCAN H283 ends on Si178 alone, and not midway in a bond. In HSE06 the program warned that an end may lie above its minimum, which would make the barrier from it too low. In HSE06 the path dips at least 0.07 eV under its end on that side of the top, so the barrier from that dip is higher. In r²SCAN another route's start, with the reactants placed otherwise, lies 0.05 eV under this one's, so the barrier from there is that much higher.", "HSE06": 4.09, "HISS": 4.23, "r²SCAN": 3.95, "RPBE": 3.92}, {"member": "+1", "note": "It breaks C156–Si174 and Si171–H283. It forms C156–H283 and Si174–H283. In HSE06 and r²SCAN the program warned that an end may lie above its minimum, which would make the barrier from it too low."}]}]}